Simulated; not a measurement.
{"series": "Guests between the atoms in Dy2O3 (Ia-3)", "what_changes": "the guest", "about": "These values are gathered from the members' own records, and the series may have further members that aren't given here. A pair of members is compared in the methods that have both. The methods disagree on it if two put it in opposite orders, each by more than any stated margin, and it's otherwise too close to tell if one is within that margin. Signs are counted likewise. A percentage is null where the mean size is within the margin. Agreement between methods doesn't show that they're right.", "quantities": [{"quantity": "the donor level, at which it stops being positive, in eV below the conduction-band bottom", "methods_and_checks": ["Each member is one guest atom in a supercell at one k-point, corrected for the cell's size, and usually by a larger cell in r²SCAN, which in narrow gaps has four. With VASP its structures were searched for in PBEsol and relaxed in r²SCAN, with rVV10 where that is named. The hybrids HSE06 and DD-RSH-CAM, in our DFT code, start mainly from those and from each other's, and r²SCAN's levels are set against HSE06's band edges, so the three aren't independent. Spin–orbit coupling is left out. Where an element has several sites, members may be on different ones. A value that isn't settled is left out, and the members' own records have further doubts. On 104 measured levels r²SCAN was 14% of the gap off on average, which passed our mark. It missed on 3d metals on a site and in Ge. On 105 measured levels HSE06 was 13% of the gap off on average, which passed our mark. It missed on 3d metals on a site, on interstitials and in Ge. On 98 measured levels DD-RSH-CAM was 16% of the gap off on average, which passed our mark. It missed on 3d metals on a site, on interstitials, in Ge, on single acceptors, on interstitial hydrogen and on 3d metals. The tests of the method as it's run here weren't blind: the calculation, and our rules for which values count, were refined after results on those cases had been seen, though nothing was fitted to them. In earlier blind tests against measurement, all three passed our mark on hydrogen and missed it on single donors, and r²SCAN passed it on 3d metals and missed it on single acceptors. A level in the gap is never negative, so the tally of signs says nothing here."], "members": [{"member": "H", "note": "It is (+1/−1) in r²SCAN. It isn't settled in HSE06 and DD-RSH-CAM.", "r²SCAN": 2.09}, {"member": "Li", "note": "It isn't settled in r²SCAN.", "HSE06": 0.47, "DD-RSH-CAM": 0.8}, {"member": "B", "note": "At a charge of −2 it has taken one O's site in r²SCAN, so the atom without a site is the host's.", "r²SCAN": 0.94, "HSE06": 0.93, "DD-RSH-CAM": 1.16}, {"member": "C", "note": "It is (+1/−1) in HSE06. It was also given starting structures that our other runs suggested, which other members may have lacked. At a charge of −1, −2, −3 and −4 it has taken one O's site in r²SCAN, so the atom without a site is the host's.", "r²SCAN": 2.02, "HSE06": 1.88, "DD-RSH-CAM": 2.16}, {"member": "N", "note": "It is (+2/0) in each method. At a charge of −3 it has taken one O's site in r²SCAN, so the atom without a site is the host's.", "r²SCAN": 3.58, "HSE06": 3.5, "DD-RSH-CAM": 3.75}, {"member": "F", "note": "It is (+1/−1) in each method. It was also given starting structures that our other runs suggested, which other members may have lacked. At a charge of +1 it has taken one O's site in r²SCAN, so the atom without a site is the host's.", "r²SCAN": 4.33, "HSE06": 4.25, "DD-RSH-CAM": 4.54}, {"member": "Al", "note": "None is counted, though there may be one, in r²SCAN.", "HSE06": 0.67, "DD-RSH-CAM": 0.99}, {"member": "Si", "note": "It is (+2/0) in each method. It was also given starting structures that our other runs suggested, which other members may have lacked.", "r²SCAN": 1.24, "HSE06": 1.19, "DD-RSH-CAM": 1.45}, {"member": "P", "note": "It is (+1/−1) in each method.", "r²SCAN": 1.78, "HSE06": 1.74}, {"member": "Cl", "note": "It is (+1/−1) in each method. It was also given starting structures that our other runs suggested, which other members may have lacked. At a charge of +2, +1 and −1 it has taken one O's site in r²SCAN, so the atom without a site is the host's.", "r²SCAN": 4.0, "HSE06": 3.89, "DD-RSH-CAM": 4.16}, {"member": "Ar", "note": "None is counted, though there may be one, in r²SCAN. It isn't settled in HSE06 and DD-RSH-CAM. At a charge of +2 it has taken one O's site in r²SCAN, so the atom without a site is the host's. Its charges are probably the host's."}, {"member": "K", "note": "It isn't settled in r²SCAN.", "HSE06": 0.75, "DD-RSH-CAM": 1.07}, {"member": "Ti", "note": "It was also given starting structures that our other runs suggested, which other members may have lacked.", "r²SCAN": 0.39, "HSE06": 0.41, "DD-RSH-CAM": 0.92}, {"member": "Cr", "r²SCAN": 0.75, "HSE06": 0.68, "DD-RSH-CAM": 0.67}, {"member": "Mn", "r²SCAN": 0.8, "HSE06": 0.56, "DD-RSH-CAM": 0.66}, {"member": "Fe", "note": "It has no larger supercell.", "r²SCAN": 0.93, "HSE06": 0.58, "DD-RSH-CAM": 0.72}, {"member": "Co", "note": "It is (+1/−1) in r²SCAN and HSE06. It has no larger supercell.", "r²SCAN": 0.81, "HSE06": 0.41, "DD-RSH-CAM": 0.3}, {"member": "Ni", "r²SCAN": 2.1, "HSE06": 1.64, "DD-RSH-CAM": 0.8}, {"member": "Cu", "note": "It is (+1/−1) in HSE06 and DD-RSH-CAM. It isn't settled in r²SCAN.", "HSE06": 0.69, "DD-RSH-CAM": 0.89}, {"member": "Zn", "note": "It is (+2/0) in each method.", "r²SCAN": 1.27, "HSE06": 1.18, "DD-RSH-CAM": 1.34}, {"member": "As", "note": "It is (+1/−1) in each method.", "r²SCAN": 1.96, "HSE06": 1.92, "DD-RSH-CAM": 2.31}, {"member": "Mo", "r²SCAN": 1.27, "HSE06": 1.22, "DD-RSH-CAM": 1.41}, {"member": "Ru", "r²SCAN": 1.32, "HSE06": 1.31, "DD-RSH-CAM": 1.67}, {"member": "Pd", "r²SCAN": 2.6, "HSE06": 2.51, "DD-RSH-CAM": 2.6}, {"member": "Ag", "note": "It is (+1/−1) in each method.", "r²SCAN": 1.17, "HSE06": 1.08, "DD-RSH-CAM": 1.32}, {"member": "Ta", "r²SCAN": 0.93, "HSE06": 0.88, "DD-RSH-CAM": 1.08}, {"member": "W", "r²SCAN": 1.21, "HSE06": 1.16, "DD-RSH-CAM": 1.4}, {"member": "Pt", "note": "It is (+2/0) in each method.", "r²SCAN": 3.07, "HSE06": 3.0, "DD-RSH-CAM": 3.32}, {"member": "Au", "note": "It is (+1/−1) in each method.", "r²SCAN": 2.2, "HSE06": 2.08, "DD-RSH-CAM": 2.38}]}, {"quantity": "the acceptor level, at which it turns negative, in eV above the valence-band top", "methods_and_checks": ["Each member is one guest atom in a supercell at one k-point, corrected for the cell's size, and usually by a larger cell in r²SCAN, which in narrow gaps has four. With VASP its structures were searched for in PBEsol and relaxed in r²SCAN, with rVV10 where that is named. The hybrids HSE06 and DD-RSH-CAM, in our DFT code, start mainly from those and from each other's, and r²SCAN's levels are set against HSE06's band edges, so the three aren't independent. Spin–orbit coupling is left out. Where an element has several sites, members may be on different ones. A value that isn't settled is left out, and the members' own records have further doubts. On 104 measured levels r²SCAN was 14% of the gap off on average, which passed our mark. It missed on 3d metals on a site and in Ge. On 105 measured levels HSE06 was 13% of the gap off on average, which passed our mark. It missed on 3d metals on a site, on interstitials and in Ge. On 98 measured levels DD-RSH-CAM was 16% of the gap off on average, which passed our mark. It missed on 3d metals on a site, on interstitials, in Ge, on single acceptors, on interstitial hydrogen and on 3d metals. The tests of the method as it's run here weren't blind: the calculation, and our rules for which values count, were refined after results on those cases had been seen, though nothing was fitted to them. In earlier blind tests against measurement, all three passed our mark on hydrogen and missed it on single donors, and r²SCAN passed it on 3d metals and missed it on single acceptors. A level in the gap is never negative, so the tally of signs says nothing here."], "members": [{"member": "H", "note": "It is (+1/−1) in r²SCAN. It isn't settled in HSE06 and DD-RSH-CAM.", "r²SCAN": 3.36}, {"member": "Li", "note": "None is counted, though there may be one, in each method."}, {"member": "B", "note": "It is (0/−2) in r²SCAN. At a charge of −2 it has taken one O's site in r²SCAN, so the atom without a site is the host's.", "r²SCAN": 4.9, "HSE06": 4.87, "DD-RSH-CAM": 5.92}, {"member": "C", "note": "It is (+1/−1) in HSE06. It was also given starting structures that our other runs suggested, which other members may have lacked. At a charge of −1, −2, −3 and −4 it has taken one O's site in r²SCAN, so the atom without a site is the host's.", "r²SCAN": 3.59, "HSE06": 3.58, "DD-RSH-CAM": 4.63}, {"member": "N", "note": "At a charge of −3 it has taken one O's site in r²SCAN, so the atom without a site is the host's.", "r²SCAN": 2.91, "HSE06": 2.94, "DD-RSH-CAM": 4.04}, {"member": "F", "note": "It is (+1/−1) in each method. It was also given starting structures that our other runs suggested, which other members may have lacked. At a charge of +1 it has taken one O's site in r²SCAN, so the atom without a site is the host's.", "r²SCAN": 1.12, "HSE06": 1.21, "DD-RSH-CAM": 2.18}, {"member": "Al", "note": "None is counted, though there may be one, in r²SCAN.", "HSE06": 5.18, "DD-RSH-CAM": 6.17}, {"member": "Si", "note": "It was also given starting structures that our other runs suggested, which other members may have lacked.", "r²SCAN": 4.79, "HSE06": 4.78, "DD-RSH-CAM": 5.75}, {"member": "P", "note": "It is (+1/−1) in each method.", "r²SCAN": 3.67, "HSE06": 3.72, "DD-RSH-CAM": 4.73}, {"member": "Cl", "note": "It is (+1/−1) in each method. It was also given starting structures that our other runs suggested, which other members may have lacked. At a charge of +2, +1 and −1 it has taken one O's site in r²SCAN, so the atom without a site is the host's.", "r²SCAN": 1.45, "HSE06": 1.57, "DD-RSH-CAM": 2.57}, {"member": "Ar", "note": "At a charge of +2 it has taken one O's site in r²SCAN, so the atom without a site is the host's. Its charges are probably the host's.", "r²SCAN": 5.21, "HSE06": 5.24, "DD-RSH-CAM": 6.21}, {"member": "K", "note": "None is counted, though there may be one, in each method."}, {"member": "Ti", "note": "It was also given starting structures that our other runs suggested, which other members may have lacked.", "r²SCAN": 5.22, "HSE06": 5.2, "DD-RSH-CAM": 6.33}, {"member": "Cr", "note": "None is counted, though there may be one, in each method."}, {"member": "Mn", "note": "It is (0/−2) in DD-RSH-CAM.", "r²SCAN": 4.94, "HSE06": 5.05, "DD-RSH-CAM": 6.51}, {"member": "Fe", "note": "It has no larger supercell.", "r²SCAN": 5.23, "HSE06": 5.36, "DD-RSH-CAM": 6.53}, {"member": "Co", "note": "It is (+1/−1) in r²SCAN and HSE06. It has no larger supercell.", "r²SCAN": 4.64, "HSE06": 5.05, "DD-RSH-CAM": 6.58}, {"member": "Ni", "note": "None is counted, though there may be one, in each method."}, {"member": "Cu", "note": "It is (+1/−1) in HSE06 and DD-RSH-CAM. It isn't settled in r²SCAN.", "HSE06": 4.77, "DD-RSH-CAM": 5.84}, {"member": "Zn", "r²SCAN": 4.82, "HSE06": 4.82, "DD-RSH-CAM": 5.79}, {"member": "As", "note": "It is (+1/−1) in each method.", "r²SCAN": 3.49, "HSE06": 3.54, "DD-RSH-CAM": 4.42}, {"member": "Mo", "note": "None is counted, though there may be one, in each method."}, {"member": "Ru", "note": "It is (0/−2) in each method.", "r²SCAN": 4.73, "HSE06": 4.89, "DD-RSH-CAM": 6.12}, {"member": "Pd", "note": "It is (0/−2) in each method.", "r²SCAN": 4.66, "HSE06": 4.73, "DD-RSH-CAM": 5.71}, {"member": "Ag", "note": "It is (+1/−1) in each method.", "r²SCAN": 4.29, "HSE06": 4.38, "DD-RSH-CAM": 5.41}, {"member": "Ta", "r²SCAN": 5.03, "HSE06": 5.09, "DD-RSH-CAM": 6.1}, {"member": "W", "note": "None is counted, though there may be one, in each method."}, {"member": "Pt", "note": "It is (0/−2) in each method.", "r²SCAN": 3.82, "HSE06": 3.95, "DD-RSH-CAM": 4.94}, {"member": "Au", "note": "It is (+1/−1) in each method.", "r²SCAN": 3.25, "HSE06": 3.39, "DD-RSH-CAM": 4.34}], "agreement": {"margin": 0.05, "all methods": {"on_each_member's_sign": {"agree": 22, "disagree": 0}, "on_each_pair's_order": {"agree": 197, "disagree": 16, "too_close_to_tell": 18}}, "DD-RSH-CAM against HSE06": {"on_each_member's_sign": {"agree": 22, "disagree": 0}, "on_each_pair's_order": {"agree": 207, "disagree": 6, "too_close_to_tell": 18}, "mean_difference": 1.07, "mean_absolute_difference_as_percent_of_the_mean_size": 25.2, "mean_absolute_difference_in_changes_between_members_as_percent_of_their_mean_size": 12.8}, "r²SCAN against HSE06": {"on_each_member's_sign": {"agree": 20, "disagree": 0}, "on_each_pair's_order": {"agree": 171, "disagree": 6, "too_close_to_tell": 13}, "mean_difference": -0.08, "mean_absolute_difference_as_percent_of_the_mean_size": 2.1, "mean_absolute_difference_in_changes_between_members_as_percent_of_their_mean_size": 7.7}}}, {"quantity": "formation energy from the elements at 0 K, with the Fermi level in mid-gap, in eV", "methods_and_checks": ["The guest comes from its element at 0 K, and any atom that it replaces returns to its own, so no compound limits their chemical potentials. The Fermi level is in the middle of HSE06's gap, and each method has its own lowest charge there. The elements have r²SCAN's structures and magnetic orders in each method, but for weak moments and moves worth under 0.05 eV, and any change that r²SCAN found in a larger supercell is added in each. Unless it's noted otherwise, the r²SCAN and rev-vdW-DF2 values are VASP's, shifted by our DFT code's difference from it on single points in r²SCAN. The HSE06 value comes from the same code and supercells as its levels, with no dispersion forces. The rev-vdW-DF2 value comes from single points in VASP on r²SCAN's structures and spins, at each charge within 0.5 eV of the lowest in r²SCAN. HSE06's and rev-vdW-DF2's formation energies haven't been checked against measurements."], "members": [{"member": "H", "r²SCAN": 0.02, "rev-vdW-DF2": 0.12}, {"member": "Li", "r²SCAN": -1.03, "rev-vdW-DF2": -0.96}, {"member": "N", "note": "At a charge of −3 it has taken one O's site in r²SCAN, so the atom without a site is the host's.", "r²SCAN": 3.77, "rev-vdW-DF2": 3.67}, {"member": "F", "note": "It was also given starting structures that our other runs suggested, which other members may have lacked. At a charge of +1 it has taken one O's site in r²SCAN, so the atom without a site is the host's.", "r²SCAN": -3.65, "rev-vdW-DF2": -3.57}, {"member": "Na", "r²SCAN": 0.36, "rev-vdW-DF2": 0.54}, {"member": "Mg", "r²SCAN": -0.29, "rev-vdW-DF2": -0.13}, {"member": "Al", "r²SCAN": -0.98, "rev-vdW-DF2": -0.53}, {"member": "Si", "note": "The shift of VASP's values is 0.27 eV downwards. It was also given starting structures that our other runs suggested, which other members may have lacked.", "r²SCAN": 0.15, "rev-vdW-DF2": 0.75}, {"member": "P", "r²SCAN": 2.19, "rev-vdW-DF2": 2.42}, {"member": "Cl", "note": "It was also given starting structures that our other runs suggested, which other members may have lacked. At a charge of +2, +1 and −1 it has taken one O's site in r²SCAN, so the atom without a site is the host's.", "r²SCAN": 0.59, "rev-vdW-DF2": 0.5}, {"member": "Ar", "note": "At a charge of +2 it has taken one O's site in r²SCAN, so the atom without a site is the host's. Its charges are probably the host's.", "r²SCAN": 4.1, "rev-vdW-DF2": 3.85}, {"member": "K", "r²SCAN": 2.12, "rev-vdW-DF2": 2.09}, {"member": "Ti", "note": "The shift of VASP's values is 0.23 eV downwards. It was also given starting structures that our other runs suggested, which other members may have lacked.", "r²SCAN": -0.04, "rev-vdW-DF2": 0.41}, {"member": "Cr", "r²SCAN": 1.26, "rev-vdW-DF2": 2.0}, {"member": "Mn", "r²SCAN": 1.26, "rev-vdW-DF2": 2.06}, {"member": "Fe", "note": "The charge in mid-gap is +2 in r²SCAN, +1 in rev-vdW-DF2. It has no larger supercell.", "r²SCAN": 2.4, "rev-vdW-DF2": 2.8}, {"member": "Co", "note": "It has no larger supercell.", "rev-vdW-DF2": 2.5}, {"member": "Ni", "note": "The charge in mid-gap is +2 in r²SCAN, +1 in rev-vdW-DF2.", "r²SCAN": 2.27, "rev-vdW-DF2": 2.54}, {"member": "Cu", "r²SCAN": 2.05, "rev-vdW-DF2": 2.03}, {"member": "Zn", "r²SCAN": 1.53, "rev-vdW-DF2": 1.75}, {"member": "As", "note": "The charge in mid-gap is +3 in r²SCAN, +1 in rev-vdW-DF2. The shift of VASP's values is 0.21 eV downwards.", "r²SCAN": 4.01, "rev-vdW-DF2": 3.72}, {"member": "Mo", "note": "The charge in mid-gap is +3 in r²SCAN, +2 in rev-vdW-DF2. The shift of VASP's values is 0.21 eV downwards.", "r²SCAN": 3.01, "rev-vdW-DF2": 3.45}, {"member": "Ru", "r²SCAN": 3.01, "rev-vdW-DF2": 3.23}, {"member": "Pd", "note": "The charge in mid-gap is +1 in r²SCAN, 0 in rev-vdW-DF2.", "r²SCAN": 3.38, "rev-vdW-DF2": 3.4}, {"member": "Ag", "r²SCAN": 3.17, "rev-vdW-DF2": 3.14}, {"member": "Ta", "note": "The shift of VASP's values is 0.34 eV downwards.", "r²SCAN": 2.12, "rev-vdW-DF2": 2.54}, {"member": "W", "note": "The shift of VASP's values is 0.24 eV downwards.", "r²SCAN": 3.96, "rev-vdW-DF2": 4.36}, {"member": "Pt", "note": "The shift of VASP's values is 0.26 eV downwards.", "r²SCAN": 3.78, "rev-vdW-DF2": 3.77}, {"member": "Au", "note": "The shift of VASP's values is 0.21 eV downwards.", "r²SCAN": 4.12, "rev-vdW-DF2": 4.07}]}, {"quantity": "its charge with the Fermi level in mid-gap", "methods_and_checks": ["Each member is one guest atom in a supercell at one k-point, corrected for the cell's size, and usually by a larger cell in r²SCAN, which in narrow gaps has four. With VASP its structures were searched for in PBEsol and relaxed in r²SCAN, with rVV10 where that is named. The hybrids HSE06 and DD-RSH-CAM, in our DFT code, start mainly from those and from each other's, and r²SCAN's levels are set against HSE06's band edges, so the three aren't independent. Spin–orbit coupling is left out. Where an element has several sites, members may be on different ones. A value that isn't settled is left out, and the members' own records have further doubts. On 104 measured levels r²SCAN was 14% of the gap off on average, which passed our mark. It missed on 3d metals on a site and in Ge. On 105 measured levels HSE06 was 13% of the gap off on average, which passed our mark. It missed on 3d metals on a site, on interstitials and in Ge. On 98 measured levels DD-RSH-CAM was 16% of the gap off on average, which passed our mark. It missed on 3d metals on a site, on interstitials, in Ge, on single acceptors, on interstitial hydrogen and on 3d metals. The tests of the method as it's run here weren't blind: the calculation, and our rules for which values count, were refined after results on those cases had been seen, though nothing was fitted to them. In earlier blind tests against measurement, all three passed our mark on hydrogen and missed it on single donors, and r²SCAN passed it on 3d metals and missed it on single acceptors. In the tallies, a charge of 0 or two equal charges count as too close to tell."], "members": [{"member": "H", "r²SCAN": 1.0, "HSE06": 1.0, "DD-RSH-CAM": 1.0}, {"member": "Li", "r²SCAN": 1.0, "HSE06": 1.0, "DD-RSH-CAM": 1.0}, {"member": "B", "note": "At a charge of −2 it has taken one O's site in r²SCAN, so the atom without a site is the host's.", "HSE06": 3.0, "DD-RSH-CAM": 3.0}, {"member": "C", "note": "It was also given starting structures that our other runs suggested, which other members may have lacked. At a charge of −1, −2, −3 and −4 it has taken one O's site in r²SCAN, so the atom without a site is the host's.", "HSE06": 2.0, "DD-RSH-CAM": 4.0}, {"member": "N", "note": "At a charge of −3 it has taken one O's site in r²SCAN, so the atom without a site is the host's.", "r²SCAN": 0.0, "HSE06": 0.0, "DD-RSH-CAM": 0.0}, {"member": "F", "note": "It was also given starting structures that our other runs suggested, which other members may have lacked. At a charge of +1 it has taken one O's site in r²SCAN, so the atom without a site is the host's.", "r²SCAN": -1.0, "HSE06": -1.0, "DD-RSH-CAM": -1.0}, {"member": "Na", "r²SCAN": 1.0}, {"member": "Mg", "r²SCAN": 2.0, "HSE06": 2.0, "DD-RSH-CAM": 2.0}, {"member": "Al", "r²SCAN": 3.0, "HSE06": 3.0, "DD-RSH-CAM": 3.0}, {"member": "Si", "note": "It was also given starting structures that our other runs suggested, which other members may have lacked.", "r²SCAN": 4.0, "HSE06": 4.0, "DD-RSH-CAM": 4.0}, {"member": "P", "r²SCAN": 3.0, "HSE06": 3.0, "DD-RSH-CAM": 3.0}, {"member": "Cl", "note": "It was also given starting structures that our other runs suggested, which other members may have lacked. At a charge of +2, +1 and −1 it has taken one O's site in r²SCAN, so the atom without a site is the host's.", "r²SCAN": -1.0, "HSE06": -1.0, "DD-RSH-CAM": -1.0}, {"member": "Ar", "note": "At a charge of +2 it has taken one O's site in r²SCAN, so the atom without a site is the host's. Its charges are probably the host's.", "r²SCAN": 0.0, "HSE06": 0.0, "DD-RSH-CAM": 0.0}, {"member": "K", "r²SCAN": 1.0, "HSE06": 1.0, "DD-RSH-CAM": 1.0}, {"member": "Ti", "note": "It was also given starting structures that our other runs suggested, which other members may have lacked.", "r²SCAN": 3.0, "HSE06": 3.0, "DD-RSH-CAM": 3.0}, {"member": "Cr", "r²SCAN": 3.0, "HSE06": 3.0, "DD-RSH-CAM": 3.0}, {"member": "Mn", "r²SCAN": 2.0, "HSE06": 2.0, "DD-RSH-CAM": 2.0}, {"member": "Fe", "note": "It has no larger supercell.", "r²SCAN": 2.0, "HSE06": 2.0, "DD-RSH-CAM": 2.0}, {"member": "Co", "note": "It has no larger supercell.", "r²SCAN": 1.0, "HSE06": 1.0, "DD-RSH-CAM": 2.0}, {"member": "Ni", "r²SCAN": 2.0, "HSE06": 2.0, "DD-RSH-CAM": 2.0}, {"member": "Cu", "r²SCAN": 1.0, "HSE06": 1.0, "DD-RSH-CAM": 1.0}, {"member": "Zn", "r²SCAN": 2.0, "HSE06": 2.0, "DD-RSH-CAM": 2.0}, {"member": "As", "r²SCAN": 3.0, "HSE06": 3.0, "DD-RSH-CAM": 3.0}, {"member": "Mo", "r²SCAN": 3.0, "HSE06": 3.0, "DD-RSH-CAM": 3.0}, {"member": "Ru", "r²SCAN": 2.0, "HSE06": 2.0, "DD-RSH-CAM": 2.0}, {"member": "Pd", "r²SCAN": 1.0, "HSE06": 1.0, "DD-RSH-CAM": 1.0}, {"member": "Ag", "r²SCAN": 1.0, "HSE06": 1.0, "DD-RSH-CAM": 1.0}, {"member": "Ta", "r²SCAN": 5.0, "HSE06": 5.0}, {"member": "W", "r²SCAN": 3.0, "HSE06": 3.0, "DD-RSH-CAM": 3.0}, {"member": "Pt", "r²SCAN": 0.0, "HSE06": 0.0, "DD-RSH-CAM": 2.0}, {"member": "Au", "r²SCAN": 1.0, "HSE06": 1.0, "DD-RSH-CAM": 1.0}], "agreement": {"all methods": {"on_each_member's_sign": {"agree": 27, "disagree": 0, "too_close_to_tell": 3}, "on_each_pair's_order": {"agree": 323, "disagree": 15, "too_close_to_tell": 95}}, "r²SCAN against HSE06": {"on_each_member's_sign": {"agree": 25, "disagree": 0, "too_close_to_tell": 3}, "on_each_pair's_order": {"agree": 310, "disagree": 0, "too_close_to_tell": 68}, "mean_difference": 0.0, "mean_absolute_difference_as_percent_of_the_mean_size": 0.0, "mean_absolute_difference_in_changes_between_members_as_percent_of_their_mean_size": 0.0}, "DD-RSH-CAM against HSE06": {"on_each_member's_sign": {"agree": 26, "disagree": 0, "too_close_to_tell": 3}, "on_each_pair's_order": {"agree": 296, "disagree": 15, "too_close_to_tell": 95}, "mean_difference": 0.172, "mean_absolute_difference_as_percent_of_the_mean_size": 9.6, "mean_absolute_difference_in_changes_between_members_as_percent_of_their_mean_size": 22.4}}}, {"quantity": "the distance from the guest to its nearest atom at that charge, in Å", "methods_and_checks": ["It is VASP's, in the first supercell, after a search in PBEsol, and wasn't checked against measurement. Each functional relaxes from the last one's structure, and stops once it's predicted to gain under 8 meV more (16 in r²SCAN, after its first step), so distances may be a few hundredths of an Å off its own minimum, or still the last one's."], "members": [{"member": "H", "r²SCAN": 1.01}, {"member": "Li", "r²SCAN": 1.84}, {"member": "N", "note": "At a charge of −3 it has taken one O's site in r²SCAN, so the atom without a site is the host's.", "r²SCAN": 1.36}, {"member": "F", "note": "It was also given starting structures that our other runs suggested, which other members may have lacked. At a charge of +1 it has taken one O's site in r²SCAN, so the atom without a site is the host's.", "r²SCAN": 2.32}, {"member": "Na", "r²SCAN": 2.3}, {"member": "Mg", "r²SCAN": 2.15}, {"member": "Al", "r²SCAN": 1.75}, {"member": "Si", "note": "It was also given starting structures that our other runs suggested, which other members may have lacked.", "r²SCAN": 1.64}, {"member": "P", "r²SCAN": 1.61}, {"member": "Cl", "note": "It was also given starting structures that our other runs suggested, which other members may have lacked. At a charge of +2, +1 and −1 it has taken one O's site in r²SCAN, so the atom without a site is the host's.", "r²SCAN": 2.52}, {"member": "Ar", "note": "At a charge of +2 it has taken one O's site in r²SCAN, so the atom without a site is the host's. Its charges are probably the host's.", "r²SCAN": 2.55}, {"member": "K", "r²SCAN": 2.45}, {"member": "Ti", "note": "It was also given starting structures that our other runs suggested, which other members may have lacked.", "r²SCAN": 2.0}, {"member": "Cr", "r²SCAN": 2.04}, {"member": "Mn", "r²SCAN": 1.94}, {"member": "Fe", "note": "It has no larger supercell.", "r²SCAN": 2.06}, {"member": "Co", "note": "It has no larger supercell.", "r²SCAN": 2.24}, {"member": "Ni", "r²SCAN": 2.16}, {"member": "Cu", "r²SCAN": 1.91}, {"member": "Zn", "r²SCAN": 1.91}, {"member": "As", "r²SCAN": 1.81}, {"member": "Mo", "r²SCAN": 2.13}, {"member": "Ru", "r²SCAN": 2.17}, {"member": "Pd", "r²SCAN": 2.27}, {"member": "Ag", "r²SCAN": 2.37}, {"member": "Ta"}, {"member": "W", "r²SCAN": 2.13}, {"member": "Pt", "r²SCAN": 1.97}, {"member": "Au", "r²SCAN": 2.01}]}]}